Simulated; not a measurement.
{"formula": "NbMnPd4", "space_group": "C2/m", "property": "electric field gradients and quadrupole couplings", "method": {"name": "r²SCAN", "program": "our DFT code", "known_error": "In our tests on 74 crystals, none a known magnet or with a U, 83 quadrupole couplings lay typically 10% from the measured ones, but small ones can be far off, and in four salts with nearly degenerate d orbitals Fe's Mössbauer splittings were mostly 1.6 to 3 times too large."}, "notes": ["The gradients are for atoms at rest. Vzz is the tensor's principal value of largest size. A coupling is the size of eQVzz/h, for the isotope's tabulated quadrupole moment Q (Stone, IAEA, INDC(NDS)-0833, 2021). A site's number counts its element's sites in the structure's order.", "The gradients are those of the magnetic state, whose order, uneven filling of the orbitals or slight distortion can give a site a gradient or an asymmetry that the structure's symmetry forbids. Where it makes a site's atoms differ, the largest is given. An NQR line leaves out the hyperfine field of that order, which would split it.", "The remaining notes are on the crystal's structure and ground state.", "r²SCAN can give a metal moments that are too large, or that the real one lacks, and can choose the wrong order."], "caution": "Some of these results are doubtful; see the notes after them.", "structure": {"cell": {"a": 9.309, "b": 2.813, "c": 7.665, "beta": 114.37}, "sites": [["Nb", "2a", 0, 0, 0], ["Mn", "2c", 0, 0, 0.5], ["Pd", "4i", 0.3316, 0, 0.1702], ["Pd", "4i", 0.339, 0, 0.6644]], "relaxed_in": "r²SCAN", "starting_structure": "a calculated one from the Alexandria database"}, "values": {"sites": {"Nb": {"Vzz_1e21_V_per_m2": 1.97, "asymmetry": 0.92, "Vzz_axis": "along b (towards a neighbouring Nb)", "isotope": "93Nb", "quadrupole_coupling_size_MHz": 15.2, "highest_NQR_line_MHz": 2.36}, "Mn": {"Vzz_1e21_V_per_m2": 2.26, "asymmetry": 0.77, "isotope": "55Mn", "quadrupole_coupling_size_MHz": 18.1, "highest_NQR_line_MHz": 4.96}, "Pd1": {"Vzz_1e21_V_per_m2": 4.09, "asymmetry": 0.36, "isotope": "105Pd", "quadrupole_coupling_size_MHz": 65.2, "highest_NQR_line_MHz": 19.1}, "Pd2": {"Vzz_1e21_V_per_m2": 5.5, "asymmetry": 0.15, "isotope": "105Pd", "quadrupole_coupling_size_MHz": 87.7, "highest_NQR_line_MHz": 26.2}}}, "ground_state": {"method": "r²SCAN", "program": "our DFT code", "energy_above_hull_meV_per_atom": 73, "magnetic_order": "antiferromagnetic"}, "notes_on_the_results": {"notes": ["By Löwdin's projections, Nb's d orbitals hold 4.15 electrons, and dxy + dx²−y² − (dxz + dyz)/2 − dz² is −0.28, with z along the axis of Vzz. These counts move charge from anions to cations, so they compare only between sites with like neighbours, and to about 0.03 electron. A positive imbalance makes Vzz more positive, but uneven p orbitals, which aren't counted, often outweigh it.", "The gradient at Pd1 and Pd2 is what is left of large parts that cancel. In our repeats of gradients over 0.3 × 10²¹ V/m² that passed our other checks, our DFT code's and VASP's sizes differed by over a quarter at 3 of 36 sites of Pd and 12 of 55 of Pt.", "At Mn, Pd1 and Pd2, a coarser mesh of k-points may change the gradient by up to a quarter, or by 0.04 × 10²¹ V/m² where it is small.", "Where the asymmetry is near 1, Vzz's sign and axis say little."]}, "run_times": {"this_property": ["Our DFT code, r²SCAN single point with electric field gradients, 2 runs (12 atoms, spin-polarised): 3.1 min (480 k-points) and 6.0 min (1,040 k-points) on 16 vCPUs (Intel Xeon).", "Our DFT code, r²SCAN single point (12 atoms, 480 k-points, spin-polarised): 5.6 min on 16 vCPUs (Intel Xeon).", "Together these used 3.9 vCPU-hours."]}}